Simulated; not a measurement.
{"formula": "Ca2Sb2O7", "space_group": "Imma", "property": "effective masses", "method": {"name": "r²SCAN without spin–orbit coupling or phonons, as the bare bands' conductivity masses, averaged over each edge's carriers at 300 K", "program": "The DFT code and BoltzTraP2 26.3.1", "known_error": "In our tests against HSE06 with spin–orbit coupling, r²SCAN's mean masses were 8% off for the electrons of 12 semiconductors and 13% off for the holes of nine, which were mostly too light."}, "notes": ["A carrier's mass is the harmonic mean over directions.", "The distance to the next band is the least at one k-point, among the states within 0.1 eV of the edge.", "Coordinates of k are in the reciprocal axes of the conventional cell.", "The remaining notes are on the crystal's structure and ground state.", "The gap in r²SCAN is typically 20 to 30% too narrow, by our tests."], "caution": "The crystal's structure or ground state is in some doubt; see the notes after the results.", "structure": {"cell": {"a": 7.315, "b": 10.228, "c": 7.479}, "sites": [["Ca", "4a", 0, 0, 0], ["Ca", "4c", 0.25, 0.25, 0.25], ["Sb", "4b", 0, 0, 0.5], ["Sb", "4d", 0.25, 0.25, 0.75], ["O", "4e", 0, 0.25, 0.8472], ["O", "8h", 0, 0.0938, 0.2713], ["O", "16j", 0.2086, 0.1182, 0.5634]], "relaxed_in": "r²SCAN", "starting_structure": "a calculated one from the Materials Project"}, "values": {"electron_mass_mₑ": 0.35, "electron_masses_by_direction_mₑ": {"along b": 0.33, "along a": 0.35, "along c": 0.38}, "electron_density_of_states_mass_mₑ": 0.35, "effective_density_of_conduction_states_at_300_K_per_cm3": 5.1e+18, "conduction_bottom_at": "Γ", "distance_to_the_next_conduction_band_eV": 2.9, "hole_mass_mₑ": 2.3, "hole_masses_by_direction_mₑ": {"along c": 1.6, "along b": 1.9, "along a": 9.5}, "hole_density_of_states_mass_mₑ": 4.0, "effective_density_of_valence_states_at_300_K_per_cm3": 2e+20, "valence_top_at": "zone-boundary point k = (0.5, 0, 0.5)", "distance_to_the_next_valence_band_eV": 0.02}, "ground_state": {"method": "r²SCAN", "program": "dft", "energy_above_hull_meV_per_atom": 0, "magnetic_order": "none"}, "notes_on_the_results": {"notes": ["The remaining notes are on the crystal's structure and ground state.", "Only estimates put some other structures of this formula higher, so one may still be lower. They rest partly on a stored DFT result in the DFT code's r²SCAN+rVV10, shifted by a fit to the scale of the DFT code's r²SCAN, and partly on structures that a learned potential relaxed, and DFT didn't."]}, "run_times": {"this_property": ["r²SCAN single point with band energies, 6 runs (22 atoms, 45 k-points): from 5 s (bands at 38 k-points) to 55 s (bands at 320 k-points) on 16 vCPUs (AMD EPYC), summing to 2.3 min.", "BoltzTraP2, band interpolation and Boltzmann transport (22 atoms, 5 bands, 557 irreducible k-points): 14 s on 4 vCPUs (Intel Xeon).", "Together these used 37 vCPU-minutes."]}}